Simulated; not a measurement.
{"formula": "Hg2GaCl", "space_group": "P2_1/m", "property": "relaxed structure and formation energy", "method": {"name": "r²SCAN+rVV10", "program": "dft"}, "notes": ["DFT took every step of the relaxation. No distortion of lower symmetry was looked for, except any that an order of spins or orbitals brings, so the crystal may be unstable against one.", "The values with spin–orbit coupling rest on a further run, with no atom moved. All the others leave it out.", "The hull is built from a list of measured and predicted phases of these elements, in the same method. Most of those were relaxed by a learned potential and then loosely by DFT, which in a few left the potential's cell as it was.", "The states at the Fermi level are averaged over about 0.1 eV.", "A label such as Hg1 counts that element's sites, in the structure's order.", "Our list of phases has no other structure of this formula, so none was compared."], "caution": "Some of these results are doubtful; see the notes after them.", "structure": {"cell": {"a": 4.477, "b": 4.009, "c": 11.261, "beta": 95.77}, "sites": [["Hg", "2e", 0.1282, 0.25, 0.1338], ["Hg", "2e", 0.3694, 0.25, 0.8769], ["Ga", "2e", 0.7264, 0.25, 0.6412], ["Cl", "2e", 0.7167, 0.25, 0.4104]], "relaxed_in": "r²SCAN+rVV10", "before_relaxation": {"source": "a calculated one from the Alexandria database", "space_group": "P2_1/m", "cell": {"a": 4.099, "b": 4.456, "c": 12.64, "beta": 95.44}, "sites": [["Hg", "2e", 0.1184, 0.25, 0.0923], ["Hg", "2e", 0.3617, 0.25, 0.8311], ["Ga", "2e", 0.791, 0.25, 0.6226], ["Cl", "2e", 0.7248, 0.25, 0.4108]]}}, "values": {"formation_energy_eV_per_atom": -0.361, "energy_above_hull_meV_per_atom": 111, "cohesive_energy_eV_per_atom": 1.82, "band_gap_eV": 0.0, "states_at_fermi_level_per_eV_per_atom": 0.11, "unenhanced_sommerfeld_coefficient_mJ_per_K2_per_mol_of_atoms": 0.27, "density_g_per_cm3": 8.36, "volume_Å3_per_atom": 25.14, "magnetic_order": "none", "formation_energy_with_spin_orbit_eV_per_atom": -0.352, "band_gap_with_spin_orbit_eV": 0.0, "states_at_fermi_level_with_spin_orbit_per_eV_per_atom": 0.12, "dimensions_of_bonding": 3, "is_polar": false, "nearest_neighbours_Å": {"Ga–Cl": 2.59, "Hg–Hg": 2.99}, "neighbours": {"Hg1": "5 Hg (2 at 2.99, 2 at 3.02 and 1 at 3.19 Å) and 2 Ga at 3.25 Å", "Hg2": "7 Hg at 2.99 to 3.52 Å and 1 Ga at 3.23 Å", "Ga": "3 Cl (1 at 2.59 and 2 at 2.84 Å) and 3 Hg (1 at 3.23 and 2 at 3.25 Å) [2 more Cl at 3.30 Å]", "Cl": "3 Ga (1 at 2.59 and 2 at 2.84 Å)"}, "lowest_mixture_of_other_formulas": [{"formula": "Hg", "share_of_atoms": 0.5}, {"formula": "GaCl2", "space_group": "C2/m", "share_of_atoms": 0.375, "formation_energy_eV_per_atom": -1.258, "structure_is_by_analogy": true}, {"formula": "Ga", "share_of_atoms": 0.125}], "energy_above_that_mixture_meV_per_atom": 111}, "notes_on_the_results": {"notes": ["The crystal's relaxation moved far from the starting structure.", "Through its 3 Cl, Ga shares edges with 2 Ga, and corners with 2 Ga (Ga–Cl–Ga 90°). That count leaves out Hg.", "The formation energy is relative to solid Hg, α-Ga and Cl₂ molecules.", "The GaCl₂ in the mixture lies 30 meV per atom below a measured form, which is in space group Pnna (COD 2107309).", "No lower state came from starting with parallel spins.", "Its electrons could fill whole bands, but these overlap the next by at least 1.75 eV."], "on_the_method": {"known_error": "On compounds with a large volume per atom in our tests, it missed measured formation enthalpies by 0.06 eV per atom and volumes by 1.7% on average. Its competing phases and elements may have used any of our builds. Put on one zero, their energies agreed within 0.13 meV per atom in nine of ten, but about one magnetic run in fifty ended in another state."}}, "run_times": {"relaxation_and_ground_state": ["The learned potential PET-MAD, first guess at the structure, which DFT may not use (8 atoms): 19 s on 4 vCPUs (Intel Xeon).", "r²SCAN+rVV10 single point, 4 runs (8 atoms): from 17 s (168 k-points, light settings) to 28 s (50 k-points, spin-polarised) on 4 vCPUs (Intel Xeon), summing to 95 s.", "r²SCAN+rVV10 single point, 4 runs (8 atoms, 168 k-points, spin-polarised, light settings): 4 to 14 s each on 16 vCPUs, summing to 38 s.", "r²SCAN+rVV10 relaxation, 11 runs (8 atoms): from 9 s (80 k-points, 5 steps) to 55 s (432 k-points, 9 steps) on 16 vCPUs, summing to 5.7 min.", "r²SCAN+rVV10 single point with band energies (8 atoms, 240 k-points, bands at 324 k-points): 14 s on 16 vCPUs (Intel Xeon).", "r²SCAN+rVV10 single point with density of states (8 atoms, 96 k-points, 768-point k-mesh for the density of states): 18 s on 16 vCPUs (Intel Xeon).", "r²SCAN+rVV10+SOC single point with density of states (8 atoms, 96 k-points, 768-point k-mesh for the density of states): 39 s on 16 vCPUs (Intel Xeon).", "Together these used 2.1 vCPU-hours."]}}